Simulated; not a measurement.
{"formula": "Sr(NO3)2", "space_group": "Pa-3", "property": "point defect", "of": {"defect": "Sr vacancy"}, "method": {"name": "r²SCAN supercell at one k-point, searched from several starting structures in PBEsol, corrected for its size, and set against HSE06's band edges", "program": "VASP 6.6.1, with our DFT code for the band edges and the permittivity, and pydefect 0.10.1 for the correction", "known_error": "This sort of defect wasn't checked systematically, but donors' levels deeper than 0.1 eV were 0.4 eV from measured ones on average, and anion vacancies' 0.6 eV, and localised holes were up to 0.8 eV too deep; formation energies were 0.5 eV off for Schottky and Frenkel pairs, nearly all in halides, and a like calculation of neutral oxygen vacancies was 0.8 eV off."}, "notes": ["The remaining notes are on the crystal's structure and ground state.", "The gap in r²SCAN is typically 20 to 30% too narrow, by our tests."], "caution": "Some of these results are doubtful; see the notes after them.", "structure": {"cell": {"a": 7.767}, "sites": [["Sr", "4a", 0, 0, 0], ["N", "8c", 0.3412, 0.3412, 0.3412], ["O", "24d", 0.0273, 0.7296, 0.7806]], "relaxed_in": "r²SCAN", "starting_structure": "a measured one from the Crystallography Open Database"}, "values": {"host_band_gap_eV": 5.88, "stable_charges": [1, 0, -1, -2], "transition_levels": [{"charges": "+1/0", "above_valence_band_eV": 1.08, "below_conduction_band_eV": 4.8}, {"charges": "0/-1", "above_valence_band_eV": null, "below_conduction_band_eV": null}, {"charges": "-1/-2", "above_valence_band_eV": 3.48, "below_conduction_band_eV": 2.4, "kind": "hole localised at the defect"}], "formation_energy_with_fermi_level_at_valence_band_top_eV": {"+1": 5.3, "0": 6.38, "-1": 7.55, "-2": 11.04}, "formation_energy_with_fermi_level_in_mid_gap_eV": 4.61, "growth_for_these_energies": {"chemical_potentials_from_elements_at_0_K_eV": {"Sr": -5.45}, "in_equilibrium_with": ["N₂ gas at 1000 K and 1 bar", "solid SrO from the Materials Project"]}, "unpaired_electrons": {"+1": 1, "0": 0, "-1": 1, "-2": 0}, "capture_of_a_carrier": {"charge_before": -1, "captures": "electron", "zero_phonon_line_eV": 2.4, "relaxation_energy_eV": 1.18, "mean_phonon_energy_meV": 84, "huang_rhys_factor": null, "classical_barrier_to_nonradiative_capture_eV": 0.32, "emission_peak_if_radiative_eV": 1.22, "emission_width_at_300_K_eV": 0.77}}, "ground_state": {"method": "r²SCAN", "program": "our DFT code", "energy_above_hull_meV_per_atom": 0, "magnetic_order": "none"}, "notes_on_the_results": {"notes": ["Charges from +2 to −2 were calculated, in a supercell of 72 atoms whose images lie 11.0 Å apart. There, at one mean-value k-point, away from Γ, VASP relaxed 33 defect structures with PBEsol, and then, with r²SCAN, the best at each charge that the defect held. A relaxation stops, often at its first step in the second functional, once it is predicted to gain under 4 meV more in the first or 8 meV in the second, and that gain is counted. One that runs out of steps may have up to 50 meV left. The size correction (after Kumagai and Oba) uses a static permittivity of 5.6.", "Aligned by the mean electrostatic potential, HSE06's valence-band top lies 0.93 eV below r²SCAN's, and its conduction-band bottom 0.58 eV above r²SCAN's, whose gap is 4.36 eV with the supercell's settings. Unless it is said below, a deep level stays put while those edges move, so its depth changes by that edge's shift.", "The level (0/−1) isn't settled, since if the localised hole comes out too deep, it comes out too near the valence band. The crossing (0/−2) doesn't depend on that, and lies 2.33 eV above the valence-band top. At the level (−1/−2) the hole is localised on a single O (one with 1 N and 1 Sr neighbours). Its energy is taken from the orbital that it empties, in the distorted cell with that orbital filled, since r²SCAN would spread it out, and moves with the valence-band top from r²SCAN to HSE06.", "At a charge of −2, its 12 nearest O (at first 2.71 to 2.82 Å away) move about 0.15 Å outwards, and its 6 nearest N (at first 3.17 Å away) move about 0.15 Å outwards. At a charge of 0, one O atom nearby moves 2.2 Å, into the empty site, and then has 1 O at 1.36 Å and 1 N at 1.55 Å, while 2 other O atoms move 1.2 to 1.9 Å towards the site. At a charge of +1, with one unpaired electron, one O atom nearby moves 2.1 Å towards the site, and then has 1 O at 1.35 Å and 1 N at 1.55 Å, while 2 other O atoms move 1.1 to 2.0 Å towards the site. At a charge of −1 the defect has the localised hole. 58% of its orbital is on one O, with 42% in all on two more O nearby. The first O's bond to N, of 1.25 Å, hardly changes, and its bond to Sr, of 2.67 Å, lengthens by 1.27 Å. The angle between those two bonds closes from 97° to 74°.", "By these energies the crystal can't form from N₂ and O₂ at 1000 K and 1 bar (−1.03 eV for N and −1.10 eV for O), so the growth that needs the least of those gases is taken, whether or not it is the best.", "At a charge of −1 the defect can capture an electron from the conduction-band bottom, which frees 2.40 eV. The atoms then move, by 8.2 amu^½ Å in mass-weighted distance, and give 1.18 eV to phonons, so the emission peaks at 1.22 eV. Of that relaxation, 0.33 eV is the correction for the cell's size, mostly for the ions' polarisation beyond it. The motion and its forces are only those within the cell. By the forces that set off that motion, the phonons' mean energy is 84 meV, and so the Huang–Rhys factor is 14. That makes the band 0.74 eV wide at half its height in the cold, and 0.77 eV at 300 K. The two states' parabolas cross 0.32 eV up, which is the classical barrier to capture without light. Any error in HSE06's gap passes into these energies. Stiff modes rule the phonons' mean energy, and far softer ones the atoms' motion, so that Huang–Rhys factor can't be trusted. The electron is taken from its band's edge, though by this method it first traps itself in this crystal, by 1.58 eV, which would lower the zero-phonon line by as much. In our tests in GaN, this method's emission peaks were 0.15 to 0.9 eV too low.", "At a charge of +2 at least one starting structure didn't settle, or rearranged the whole cell, and is left out. At a charge of 0 or above, the vacancy's holes can bond the anions around it in many ways. So further starting structures brought those anions together, or moved one towards the empty site. The most promising new structures, if any, were also relaxed in r²SCAN, and count where it finds them clearly lower. A still lower one isn't ruled out.", "These further numbers aren't settled. A state at a charge of +2 isn't counted, since this method can't put a further, loosely held hole on the same footing as the trapped first one. If it is counted, then by r²SCAN's own states, at +2, +1, 0, −1 and −2, without the trapped one, (+2/+1) lies 0.26 eV above the valence-band top.", "By this method a hole also traps itself in the perfect crystal, by 1.00 eV, so no more than the rest of its depth binds it to the defect.", "These numbers aren't settled, and are only for information. Counted from the valence-band top, the runs put the level (0/−1) at 1.17 eV.", "With the Fermi level less than 0.36 eV below the conduction-band bottom its energy is below zero, so it would form until it had pushed the Fermi level back.", "The size correction reaches 2.2 eV, so the energy at a charge of −2 is less sure. By this method, the last hole at a charge of +1 is bound hardly more deeply, if at all, than one that traps itself in the perfect crystal, which gains 1.00 eV with its self-interaction avoided. So it may belong or pass to the host, and that charge may not be stable. The charge 0 is stable by only 0.05 eV, which is within this method's error, so it may not be stable at all. Only the nearest neighbours are listed, so longer bonds may be left out. HSE06 often makes so wide a gap too narrow, by a few tenths of an eV or, in the widest, by over 2 eV, so levels may lie further from one edge or both than is given, and one just inside the true gap may be missed. The edges' error also passes into the formation energies of charged states, and of those with a shallow or localised carrier."]}, "run_times": {"this_property": ["Our DFT code, r²SCAN single point (36 atoms, 3×3×3 k-mesh): 7 s on 4 vCPUs (Intel Xeon 6975P-C).", "Our DFT code, HSE06 single point (36 atoms, 3×3×3 k-mesh): 44 s on 16 vCPUs (AMD EPYC).", "Our DFT code, HSE06 single point with band energies (36 atoms, 3×3×3 k-mesh, bands at 1 k-point): 76 s on 16 vCPUs (AMD EPYC).", "Our DFT code, r²SCAN single point with band energies (36 atoms, 54 k-points, bands at 4 k-points): 16 s on 4 vCPUs (AMD EPYC).", "Our DFT code, r²SCAN DFPT Γ-point phonons, permittivity and Born charges with their ground state (36 atoms, 3×3×3 k-mesh, further k-points of its own for the field's response): 47 s on 16 vCPUs (AMD EPYC).", "pydefect, finite-size charge corrections, 36 runs: 2 to 4 s each on 4 vCPUs, summing to 88 s.", "Its runs, timed or not, include those on the perfect crystal, and any on an element, but not those behind its hull of competing phases."]}}